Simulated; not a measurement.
{"formula": "La5RuPt2", "space_group": "C2/m", "property": "plasma frequency and Fermi velocity", "method": {"name": "r²SCAN", "program": "The DFT code and BoltzTraP2 26.3.1", "known_error": "In our tests on 28 metals, its plasma frequencies missed the measured ones by 13% in the median and were mostly too high, most of all in the magnets Fe and FeSn, at 1.7 and 2.6 times the measured."}, "notes": ["BoltzTraP2 interpolated the bands from 621 irreducible k-points. The sums over the Fermi surface are at 300 K, without spin–orbit coupling. The plasma frequency is Drude's, unscreened. All electrons are taken to have one mean free path λ, which isn't calculated. Correlations that make electrons heavier are left out."], "caution": "The crystal's structure or ground state is in some doubt; see the notes after the results.", "values": {"plasma_frequency_eV": 2.7, "rms_fermi_velocity_1e5_m_per_s": 3.47, "resistivity_times_mean_free_path_1e-16_ohm_m2": 25.5, "lowest_plasma_frequency_eV": 2.47, "highest_plasma_frequency_eV": 2.96, "resistivity_times_mean_free_path_along_best_axis_1e-16_ohm_m2": 21.2, "resistivity_times_mean_free_path_along_worst_axis_1e-16_ohm_m2": 30.0}, "structure": {"cell": {"a": 13.139, "b": 5.901, "c": 9.209, "beta": 133.28}, "sites": [["La", "2a", 0, 0, 0], ["La", "4i", 0.2224, 0, 0.6258], ["La", "4i", 0.4156, 0, 0.2084], ["Ru", "2b", 0, 0.5, 0], ["Pt", "4i", 0.3019, 0, 0.391]], "relaxed_in": "r²SCAN", "starting_structure": "a calculated one from the Alexandria database"}, "ground_state": {"method": "r²SCAN", "program": "dft", "energy_above_hull_meV_per_atom": 56, "magnetic_order": "none"}, "notes_on_the_results": {"notes": ["The plasma frequency is 2.96 eV along b, 2.66 at 2° from [10−1] and 2.47 at 21° from the normal to the ab plane, with a root mean square of 2.70. On their own k-mesh, these sums have 0.76 states per eV and atom at the Fermi level.", "The resistivity times λ is 21.2 × 10⁻¹⁶ Ω m² along b, 26.8 at 17° from a and 30.0 at 17° from the normal to the ab plane, with a harmonic mean of 25.5.", "The remaining notes are on the crystal's structure and ground state.", "The crystal lies 56 meV per atom above another structure of this formula, one built by analogy with a form of La₅RuSb₂, in space group Pnma."]}, "run_times": {"this_property": ["r²SCAN single point with band energies, 5 runs (8 atoms, 180 k-points): from 18 s (bands at 82 k-points) to 94 s (bands at 320 k-points) on 16 vCPUs, summing to 4.0 min.", "BoltzTraP2, band interpolation and Boltzmann transport, 3 runs (8 atoms, 6 bands): from 2 s (82 irreducible k-points) to 3 s (621 irreducible k-points) on 4 vCPUs (AMD EPYC), summing to 8 s.", "Together these used 65 vCPU-minutes."]}}